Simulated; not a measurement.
{"formula": "Rb4BeSb2", "space_group": "R-3m", "property": "orbital make-up of the electronic states", "method": {"name": "r²SCAN+rVV10, with Löwdin's projections of the states", "program": "our DFT code", "known_error": "In our tests on 61 crystals, our DFT code and VASP agreed within 0.05 eV on a centre and 1 point on a share nine times in ten, but another choice of orbitals often changes a share by 10 to 60% of itself, and typically moves a centre by 0.1 eV, or by 0.3 for an early metal's d and 0.7 for a metal's p."}, "notes": ["Our DFT code projects the states on free atoms' orbitals, made orthogonal by Löwdin's method, and our own script averages over energy, so counts and shares are approximate.", "A shell's centre is the mean energy of the middle 80% of its filled states, over all its element's atoms, and its marks are the means around their 10% and 90% points. Its count includes its share of the bonds, so a formally empty shell has one too.", "Energies are from the valence-band top, and states are counted down to −17 eV. A shell may have gaps between its marks, so its centre is a mean and needn't be a level. Weight in a distant band can pull a mark far out, and the centre too.", "The shares of the highest filled and the lowest empty state are means over any states that are degenerate with them. Those within 0.3 eV can differ, since a flatter band nearby can outweigh that state.", "These states are calculated without spin–orbit coupling, which would split Rb 4p and Sb 5p.", "The remaining notes are on the crystal's structure and ground state.", "The gap in r²SCAN+rVV10 is typically 20 to 30% too narrow, by our tests."], "caution": "Some of these results are doubtful; see the notes after them.", "values": {"filled_shells": {"Rb 4p": {"electrons_per_atom": 6.0, "centre_eV": -11.87, "lower_mark_eV": -12.1, "upper_mark_eV": -11.7}, "Sb 5s": {"electrons_per_atom": 1.6, "centre_eV": -7.87, "lower_mark_eV": -8.1, "upper_mark_eV": -5.9}, "Sb 5p": {"electrons_per_atom": 4.4, "centre_eV": -0.79, "lower_mark_eV": -2.2, "upper_mark_eV": -0.1}}, "shares_within_0.3_eV_of_the_valence_band_top_percent": {"Sb 5p": 92, "the rest": 7}, "shares_within_0.3_eV_of_the_conduction_band_bottom_percent": {"Sb 5s": 22, "Sb 5p": 3, "the rest": 75}, "shares_of_the_highest_filled_state_percent": {"Sb 5p": 96, "the rest": 4}, "shares_of_the_lowest_empty_state_percent": {"Sb 5s": 24, "the rest": 75}}, "structure": {"cell": {"a": 6.128, "c": 28.502}, "sites": [["Rb", "6c", 0, 0, 0.208], ["Rb", "6c", 0, 0, 0.3686], ["Be", "3a", 0, 0, 0], ["Sb", "6c", 0, 0, 0.0796]], "relaxed_in": "r²SCAN+rVV10", "starting_structure": "a calculated one from the Open Quantum Materials Database"}, "ground_state": {"method": "r²SCAN+rVV10", "program": "our DFT code", "energy_above_hull_meV_per_atom": 0, "magnetic_order": "none"}, "notes_on_the_results": {"notes": ["The highest energy at which Rb 4p holds most of the states is −11.71 eV, and the next band begins 3.50 eV above that.", "The rest of the states lies in shells that aren't named, such as most elements' outer s, or in no orbital, as between the atoms. At the conduction-band bottom it is so large that the named shells are a poor description. Most metals' empty p shells aren't projected on, so their neighbours' counts and shares take in part of that weight."]}, "run_times": {"this_property": ["Our DFT code, r²SCAN+rVV10 single point with density of states (7 atoms, 5×5×5 k-mesh, 11×11×11 k-mesh for the density of states): 41 s on 16 vCPUs (Intel Xeon)."]}}